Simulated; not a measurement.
{"formula": "Na3SiSe4", "space_group": "P2_1/c", "property": "point defect", "of": {"defect": "As on Se's site", "site": ["Se", "4e", 0.4791, 0.1512, 0.2202]}, "method": {"name": "r²SCAN+rVV10 supercell at one k-point, searched from several starting structures in PBEsol, corrected for its size, and set against HSE06's band edges", "program": "VASP 6.6.1, with our DFT code for the band edges and the permittivity, and pydefect 0.10.1 for the correction", "known_error": "Twenty-four acceptors' levels were 0.26 eV from measured ones on average, and mostly too deep; formation energies were 0.5 eV off for Schottky and Frenkel pairs, nearly all in halides, and a like calculation of neutral oxygen vacancies was 0.8 eV off."}, "notes": ["The remaining notes are on the crystal's structure and ground state.", "The gap in r²SCAN+rVV10 is typically 20 to 30% too narrow, by our tests."], "caution": "Some of these results are doubtful; see the notes after them.", "values": {"host_band_gap_eV": 2.73, "stable_charges": [1, 0, -1], "transition_levels": [{"charges": "+1/0", "above_valence_band_eV": 0.57, "below_conduction_band_eV": 2.17}, {"charges": "0/-1", "above_valence_band_eV": 1.54, "below_conduction_band_eV": 1.2}], "formation_energy_with_fermi_level_at_valence_band_top_eV": {"+1": 0.83, "0": 1.4, "-1": 2.94}, "formation_energy_with_fermi_level_in_mid_gap_eV": 1.4, "growth_for_these_energies": {"favours_the_defect": "most", "chemical_potentials_from_elements_at_0_K_eV": {"As": -0.47, "Se": 0.0}, "in_equilibrium_with": ["elemental Se", "solid Na₄SiSe₄ (structure by analogy)", "solid Na₂SiSe₃ (structure by analogy)", "solid NaAsSe₂ from the Materials Project"]}, "unpaired_electrons": {"+1": 0, "0": 1, "-1": 0}, "capture_of_a_carrier": {"charge_before": -1, "captures": "hole", "zero_phonon_line_eV": 1.54, "relaxation_energy_eV": 0.5, "mean_phonon_energy_meV": 31, "huang_rhys_factor": 16.4, "classical_barrier_to_nonradiative_capture_eV": 0.53, "emission_peak_if_radiative_eV": 1.03, "emission_width_at_300_K_eV": 0.4}}, "structure": {"cell": {"a": 7.256, "b": 16.859, "c": 13.624, "beta": 98.96}, "sites": [["Na", "4e", 0.0137, 0.202, 0.2848], ["Na", "4e", 0.0537, 0.5505, 0.7185], ["Na", "4e", 0.2468, 0.0659, 0.5004], ["Na", "4e", 0.2972, 0.6703, 0.9913], ["Na", "4e", 0.4278, 0.6118, 0.4788], ["Na", "4e", 0.4272, 0.1727, 0.7675], ["Si", "4e", 0.1128, 0.2243, 0.0277], ["Si", "4e", 0.3923, 0.5265, 0.231], ["Se", "4e", 0.058, 0.1812, 0.6365], ["Se", "4e", 0.1403, 0.6808, 0.5753], ["Se", "4e", 0.139, 0.5662, 0.1266], ["Se", "4e", 0.1975, 0.1077, 0.1177], ["Se", "4e", 0.3233, 0.0323, 0.8674], ["Se", "4e", 0.3362, 0.2341, 0.4431], ["Se", "4e", 0.4072, 0.5431, 0.8469], ["Se", "4e", 0.4791, 0.1512, 0.2202]], "relaxed_in": "r²SCAN+rVV10", "starting_structure": "a calculated one from the Materials Project"}, "ground_state": {"method": "r²SCAN+rVV10", "program": "our DFT code", "energy_above_hull_meV_per_atom": 1, "magnetic_order": "none"}, "notes_on_the_results": {"notes": ["Charges from +1 to −1 were calculated, in a supercell of 128 atoms whose images lie 14.4 Å apart. There, at one mean-value k-point, away from Γ, VASP relaxed eleven defect structures with PBEsol, and then, with r²SCAN+rVV10, the best at each charge that the defect held. A relaxation stops, often at its first step in the second functional, once it is predicted to gain under 4 meV more in the first or 8 meV in the second, and that gain is counted. One that runs out of steps may have up to 50 meV left. The size correction (after Kumagai and Oba) uses a static permittivity of 8.1 to 8.5 by axis. Of three sites it is on the one that is lowest at a charge of −1, by 0.87 and 1.30 eV in PBEsol. Its other charges were started only there, and on another site its levels may differ. Of the eight sites that Se has, only three were calculated.", "Aligned by the mean electrostatic potential, HSE06's valence-band top lies 0.35 eV below r²SCAN+rVV10's, and its conduction-band bottom 0.35 eV above r²SCAN+rVV10's, whose gap is 2.04 eV with the supercell's settings. Unless it is said below, a deep level stays put while those edges move, so its depth changes by that edge's shift.", "At a charge of −1, it has 1 Si at 2.31 Å and 1 Se at 2.47 Å, where Se had 1 Si at 2.35 Å and 1 Se at 2.40 Å. At a charge of 0, with one unpaired electron and 63% of the atoms' spin on one As, it has 1 Si at 2.37 Å and 1 Se at 2.37 Å, where Se had 1 Si at 2.35 Å and 1 Se at 2.40 Å. At a charge of +1, it has 2 Se at 2.35 to 2.68 Å and 1 Si at 2.43 Å, where Se had 1 Si at 2.35 Å and 1 Se at 2.40 Å, and lies 0.5 Å off the site.", "At a charge of −1 the defect can capture a hole from the valence-band top, which frees 1.54 eV. The atoms then move, by 5.6 amu^½ Å in mass-weighted distance, and give 0.50 eV to phonons, so the emission peaks at 1.03 eV. Of that relaxation, 0.15 eV is the correction for the cell's size, mostly for the ions' polarisation beyond it. The motion and its forces are only those within the cell. By the forces that set off that motion, the phonons' mean energy is 31 meV, and so the Huang–Rhys factor is 16. That makes the band 0.29 eV wide at half its height in the cold, and 0.40 eV at 300 K. The two states' parabolas cross 0.53 eV up, which is the classical barrier to capture without light. Any error in HSE06's gap passes into these energies. Stiff modes rule the phonons' mean energy, so the Huang–Rhys factor is a lower bound. The hole is taken from its band's edge, though by this method it first traps itself in this crystal, by 0.31 eV, which would lower the zero-phonon line by as much. In our tests in GaN, this method's emission peaks were 0.15 to 0.9 eV too low.", "By this method, the last electron at a charge of −1 is bound hardly more deeply, if at all, than one that traps itself in the perfect crystal, which gains 1.06 eV with its self-interaction avoided. So it may belong or pass to the host, and that charge may not be stable. Only the nearest neighbours are listed, so longer bonds may be left out. HSE06 often makes so wide a gap too narrow, by a few tenths of an eV or, in the widest, by over 2 eV, so levels may lie further from one edge or both than is given, and one just inside the true gap may be missed. The edges' error also passes into the formation energies of charged states, and of those with a shallow or localised carrier."]}, "run_times": {"this_property": ["Our DFT code, r²SCAN single point, 2 runs (64 atoms): 12 s (8 k-points) and 80 s (36 k-points) on 16 vCPUs.", "Our DFT code, r²SCAN single point with band energies, 3 runs (64 atoms): from 56 s (16 k-points, bands at 4 k-points) to 1.8 min (8 k-points, bands at 34 k-points) on 16 vCPUs (Intel Xeon), summing to 4.2 min.", "Our DFT code, HSE06 single point with band energies (64 atoms, 3 k-points, bands at 2 k-points): 11 min on 32 vCPUs (Intel Xeon).", "Our DFT code, r²SCAN DFPT Γ-point phonons, permittivity and Born charges with their ground state (64 atoms, 12 k-points, further k-points of its own for the field's response): 11 min on 16 vCPUs (AMD EPYC).", "pydefect, finite-size charge corrections, 11 runs: 2 to 4 s each on 4 vCPUs, summing to 26 s.", "Its runs, timed or not, include those on the perfect crystal, and any on an element, but not those behind its hull of competing phases."]}}